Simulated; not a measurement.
{"formula": "MgCdTeSe", "space_group": "I2_12_12_1", "property": "spin–orbit splittings at the band edges", "method": {"name": "r²SCAN with spin–orbit coupling", "program": "dft", "known_error": "In our tests on 11 semiconductors with no atom heavier than tellurium, r²SCAN's split-off energies were typically 5% under the measured ones (in Carrier and Wei, arXiv:cond-mat/0403409), while its gaps are usually too narrow, and its spin splittings have had only one test against measurement (Sakano et al., arXiv:1205.3005)."}, "notes": ["The bands, and so the gap, were made self-consistent with spin–orbit coupling, with no atom moved.", "The remaining notes are on the crystal's structure and ground state.", "The gap in r²SCAN+rVV10 is typically 20 to 30% too narrow, by our tests.", "With spin–orbit coupling a gap in r²SCAN+rVV10 is usually too narrow, so it needn't be nearer the real one than the gap without."], "structure": {"cell": {"a": 6.252, "b": 6.256, "c": 12.446}, "sites": [["Mg", "4c", 0, 0.25, 0.1389], ["Cd", "4c", 0, 0.25, 0.631], ["Te", "4b", 0.25, 0.0126, 0], ["Se", "4a", 0.757, 0, 0.25]], "relaxed_in": "r²SCAN+rVV10", "starting_structure": "a calculated one from the Open Quantum Materials Database"}, "values": {"r²SCAN_gap_without_the_coupling_eV": 1.85, "r²SCAN_gap_with_the_coupling_eV": 1.63, "valence_top_at": "Γ", "conduction_bottom_at": "Γ", "valence_split_off_energy_eV": 0.64, "valence_spin_splitting_meV": 0, "valence_spin_splitting_coefficient_α_eV_Å": "under 0.05", "conduction_spin_splitting_meV": 0, "conduction_spin_splitting_coefficient_α_eV_Å": "under 0.05"}, "ground_state": {"method": "r²SCAN+rVV10", "program": "dft", "energy_above_hull_meV_per_atom": 83, "magnetic_order": "none"}, "notes_on_the_results": {"notes": ["Without the coupling, the valence edge at Γ has three levels within 124 meV. With it, the second pair of levels there lies 109 meV lower than the first, and the third 702 meV lower. That fits one threefold level which the crystal field has split, with a split-off energy of 640 meV, though the levels' orbitals weren't examined.", "Without the coupling, the conduction edge isn't a threefold level that lies clear of the other bands, so it gets no split-off energy.", "Spins at the valence edge: the band's two branches lie within 1 meV of each other. Near Γ they have no splitting that is linear in k, or one with a coefficient under 0.05 eV Å. The fit gives about 0.024, which is too small to be resolved here.", "Spins at the conduction edge: the band's two branches lie within 1 meV of each other. Near Γ they have no splitting that is linear in k, or one with a coefficient under 0.05 eV Å. The fit gives about 0.021, which is too small to be resolved here."]}, "run_times": {"this_property": ["r²SCAN single point, 2 runs (8 atoms): 11 s (36 k-points) and 20 s (147 k-points) on 4 vCPUs (AMD EPYC).", "r²SCAN single point with band energies, 2 runs (8 atoms, 36 k-points): 17 s (bands at 4 k-points) and 35 s (bands at 76 k-points) on 4 vCPUs (AMD EPYC).", "r²SCAN+SOC single point with band energies (8 atoms, 36 k-points, with a search for the band edges over many further k-points): 35 s on 16 vCPUs (AMD EPYC).", "Together these used 15 vCPU-minutes."]}}